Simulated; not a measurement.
{"formula": "Rb2BiWO4(PO4)", "space_group": "Ibca", "property": "orbital make-up of the electronic states", "method": {"name": "r²SCAN, with Löwdin's projections of the states", "program": "our DFT code", "known_error": "In our tests on 61 crystals, our DFT code and VASP agreed within 0.05 eV on a centre and 1 point on a share nine times in ten, but another choice of orbitals often changes a share by 10 to 60% of itself, and typically moves a centre by 0.1 eV, or by 0.3 for an early metal's d and 0.7 for a metal's p."}, "notes": ["Our DFT code projects the states on free atoms' orbitals, made orthogonal by Löwdin's method, and our own script averages over energy, so counts and shares are approximate.", "A shell's centre is the mean energy of the middle 80% of its filled states, over all its element's atoms, and its marks are the means around their 10% and 90% points. Its count includes its share of the bonds, so a formally empty shell has one too.", "What a shell has below the lowest energy that is counted, as in the 2s bands of N, O and F, is left out, so its count can be short.", "Energies are from the valence-band top, and states are counted down to −12 eV, or −17 for Rb 4p and Bi 6s. A shell may have gaps between its marks, so its centre is a mean and needn't be a level. Weight in a distant band can pull a mark far out, and the centre too.", "The shares of the highest filled and the lowest empty state are means over any states that are degenerate with them. Those within 0.3 eV can differ, since a flatter band nearby can outweigh that state.", "The rest of the states lies in shells that aren't named, such as most elements' outer s, or in no orbital, as between the atoms. Most metals' empty p shells aren't projected on, so their neighbours' counts and shares take in part of that weight.", "These states are calculated without spin–orbit coupling, which would split Bi 6p, Rb 4p and W 5d.", "The remaining notes are on the crystal's structure and ground state.", "With spin–orbit coupling a gap in r²SCAN is usually too narrow, so it needn't be nearer the real one than the gap without."], "caution": "The crystal's structure or ground state is in some doubt; see the notes after the results.", "structure": {"cell": {"a": 7.1, "b": 12.523, "c": 20.531}, "sites": [["Rb", "16f", 0.0342, 0.082, 0.1575], ["Bi", "8d", 0.25, 0.3319, 0], ["W", "8e", 0, 0.25, 0.3371], ["P", "8d", 0.25, 0.073, 0], ["O", "16f", 0.0618, 0.1392, 0.7881], ["O", "16f", 0.0813, 0.15, 0.0099], ["O", "16f", 0.2017, 0.2166, 0.3859], ["O", "16f", 0.2245, 0.0007, 0.5593]], "relaxed_in": "r²SCAN", "starting_structure": "a calculated one from the Materials Project"}, "values": {"filled_shells": {"Rb 4p": {"electrons_per_atom": 6.0, "centre_eV": -8.69, "lower_mark_eV": -8.9, "upper_mark_eV": -8.5}, "Bi 6s": {"electrons_per_atom": 1.9, "centre_eV": -7.45, "lower_mark_eV": -9.8, "upper_mark_eV": -0.4}, "Bi 6p": {"electrons_per_atom": 1.2, "centre_eV": -4.09, "lower_mark_eV": -6.6, "upper_mark_eV": -1.8}, "W 5d": {"electrons_per_atom": 3.2, "centre_eV": -3.67, "lower_mark_eV": -4.3, "upper_mark_eV": -3.2}, "P 3p": {"electrons_per_atom": 1.0, "centre_eV": -4.68, "lower_mark_eV": -5.8, "upper_mark_eV": -2.9}, "O 2p": {"electrons_per_atom": 5.0, "centre_eV": -2.3, "lower_mark_eV": -5.1, "upper_mark_eV": -0.6}}, "shares_within_0.3_eV_of_the_valence_band_top_percent": {"O 2p": 82, "Bi 6s": 13, "Bi 6p": 1, "W 5d": 1, "the rest": 3}, "shares_within_0.3_eV_of_the_conduction_band_bottom_percent": {"W 5d": 45, "Bi 6p": 23, "O 2p": 20, "P 3p": 1, "the rest": 11}, "shares_of_the_highest_filled_state_percent": {"O 2p": 80, "Bi 6s": 15, "W 5d": 1, "Bi 6p": 1, "P 3p": 1, "the rest": 3}, "shares_of_the_lowest_empty_state_percent": {"W 5d": 40, "Bi 6p": 29, "O 2p": 14, "P 3p": 2, "the rest": 15}}, "ground_state": {"method": "r²SCAN", "program": "our DFT code", "energy_above_hull_meV_per_atom": 0, "magnetic_order": "none"}, "notes_on_the_results": {"notes": ["The highest energy at which Rb 4p holds most of the states is −8.55 eV, and the next band begins 0.95 eV above that.", "The remaining notes are on the crystal's structure and ground state.", "The ground state's band edges weren't searched for again with spin–orbit coupling, so its gap with that may be too wide.", "Without spin–orbit coupling, a wide gap in r²SCAN of an oxide of Bi is typically within about 10% of the measured edge of absorption."]}, "run_times": {"this_property": ["Our DFT code, r²SCAN single point with density of states (52 atoms, 4×4×4 k-mesh, 9×9×9 k-mesh for the density of states): 5.7 min on 16 vCPUs (AMD EPYC)."]}}